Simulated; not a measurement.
{"formula": "Cr2RhIr", "space_group": "Pmm2", "property": "relaxed structure and formation energy", "method": {"name": "r²SCAN", "program": "dft", "known_error": "On magnetic metals in our tests, it missed measured formation enthalpies by 0.08 eV per atom and volumes by 2% on average. Its competing phases and elements may have used any of our builds. Put on one zero, their energies agreed within 0.13 meV per atom in nine of ten, but about one magnetic run in fifty ended in another state."}, "notes": ["A learned potential took the relaxation's first steps, and DFT finished it. No distortion of lower symmetry was looked for, except any that an order of spins or orbitals brings, so the crystal may be unstable against one.", "In our tests the cohesive energies of 22 transition metals missed by 0.4 eV per atom on average, and a compound carries its elements' errors in proportion.", "The states at the Fermi level are averaged over about 0.1 eV.", "A label such as Cr1 counts that element's sites, in the structure's order.", "The formation energy is relative to antiferromagnetic bcc Cr, fcc Rh and fcc Ir.", "r²SCAN puts the magnetic metals Cr, Fe and Co too low in energy beside many of their compounds, so one that has been made can seem unstable, most of all where that element is among its competing phases. In our tests, the formation energies of CoSb, Co₂P, Zr₂Co, HfCo₂, FeGe, FeSi and Cr₃Si lay about 0.1 to 0.2 eV per atom above measured ones, but those of Pt's alloys with Cr or Fe (CrPt₃, FePt, FePt₃ and Fe₃Pt) lay about as far below.", "A non-collinear magnetic order, of which none was calculated, may be lower.", "r²SCAN can give a metal moments that are too large, or that the real one lacks, and can choose the wrong order.", "r²SCAN's large moments on Cr made several metals' volumes over 5% too large in our tests."], "caution": "Some of these results are doubtful; see the notes after them.", "values": {"formation_energy_eV_per_atom": -0.206, "energy_above_hull_meV_per_atom": 0, "cohesive_energy_eV_per_atom": 5.09, "band_gap_eV": 0.0, "states_at_fermi_level_per_eV_per_atom": 0.7, "unenhanced_sommerfeld_coefficient_mJ_per_K2_per_mol_of_atoms": 1.65, "density_g_per_cm3": 12.31, "volume_Å3_per_atom": 13.46, "magnetic_order": "antiferromagnetic", "kind_of_order_is_decided_in_this_method": true, "net_moment_μB_per_formula_unit": 0.0, "formation_energy_with_spin_orbit_eV_per_atom": -0.207, "band_gap_with_spin_orbit_eV": 0.0, "states_at_fermi_level_with_spin_orbit_per_eV_per_atom": 0.7, "dimensions_of_bonding": 3, "is_polar": true, "nearest_neighbours_Å": {"Cr–Ir": 2.62, "Cr–Rh": 2.62}, "neighbours": {"Cr1": "4 Ir at 2.62 Å, 4 Rh (2 at 2.63 and 2 at 2.71 Å) and 4 Cr (2 at 2.69 and 2 at 2.73 Å) [anticuboctahedron]", "Cr2": "4 Rh at 2.62 Å, 4 Ir (2 at 2.65 and 2 at 2.70 Å) and 4 Cr (2 at 2.69 and 2 at 2.73 Å) [anticuboctahedron]", "Rh": "8 Cr (4 at 2.62, 2 at 2.63 and 2 at 2.71 Å), 2 Rh at 2.73 Å and 2 Ir at 2.73 Å [anticuboctahedron]", "Ir": "8 Cr (4 at 2.62, 2 at 2.65 and 2 at 2.70 Å), 2 Ir at 2.73 Å and 2 Rh at 2.73 Å [anticuboctahedron]"}, "lowest_mixture_of_other_formulas": [{"formula": "CrIr", "space_group": "Cmmm", "share_of_atoms": 0.5, "formation_energy_eV_per_atom": -0.253, "structure_is_by_analogy": true}, {"formula": "CrRh", "space_group": "Pmma", "share_of_atoms": 0.5, "formation_energy_eV_per_atom": -0.159, "structure_is_by_analogy": true}], "energy_above_that_mixture_meV_per_atom": 0}, "structure": {"cell": {"a": 2.732, "b": 4.289, "c": 4.594}, "sites": [["Cr", "1a", 0, 0, 0], ["Cr", "1b", 0, 0.5, 0.3528], ["Rh", "1c", 0.5, 0, 0.4903], ["Ir", "1d", 0.5, 0.5, 0.8592]], "relaxed_in": "r²SCAN", "before_relaxation": {"source": "a calculated one from the Alexandria database", "space_group": "Pmm2", "cell": {"a": 2.681, "b": 4.211, "c": 4.613}, "sites": [["Cr", "1a", 0, 0, 0], ["Cr", "1b", 0, 0.5, 0.3263], ["Rh", "1c", 0.5, 0, 0.4785], ["Ir", "1d", 0.5, 0.5, 0.8459]]}}, "notes_on_the_results": {"notes": ["The values with spin–orbit coupling rest on a further run, with no atom moved and the spins started along c. All the others leave it out. The coupling's change in the states at the Fermi level is only rough, above all near a band's edge, since its tetrahedra aren't corrected for the bands' curvature.", "The hull is built from a list of measured and predicted phases of these elements, in the same method. Most of those were relaxed by a learned potential and then loosely by DFT, which in a few left the potential's cell as it was. Where a further search of such a phase's structure and magnetic order ended lower and lowers the hull, that result counts.", "Another structure of this formula, one built by analogy with a form of Mn₂RhIr, in space group I4/mmm, lies 9 meV per atom above the crystal.", "In its magnetic order, a distortion strains the crystal by up to 0.3% and shifts atoms by up to 0.02 Å, which is averaged out in the structure that is given."]}, "run_times": {"relaxation_and_ground_state": ["The learned potential PET-OMat, first guess at the structure, which DFT may not use (4 atoms): 10 s on 4 vCPUs (AMD EPYC).", "r²SCAN single point (4 atoms, 168 k-points, spin-polarised): 81 s on 4 vCPUs (AMD EPYC).", "r²SCAN relaxation, 2 runs (4 atoms): 18 s (648 k-points, 7 steps) and 43 s (672 k-points, spin-polarised, 8 steps) on 4 vCPUs (AMD EPYC).", "r²SCAN relaxation, 3 runs (spin-polarised): from 19 s (8 atoms, 360 k-points, 6 steps) to 33 s (4 atoms, 3,740 k-points, 5 steps) on 16 vCPUs (AMD EPYC), summing to 83 s.", "r²SCAN single point, 12 runs (light settings): from 11 s (4 atoms, 840 k-points) to 29 s (8 atoms, 420 k-points, spin-polarised) on 4 vCPUs (AMD EPYC), summing to 4.3 min.", "r²SCAN single point, 6 runs (8 atoms, spin-polarised): from 9 s (420 k-points, light settings) to 27 s (810 k-points) on 16 vCPUs (AMD EPYC), summing to 91 s.", "r²SCAN single point with band energies (8 atoms, 810 k-points, bands at 531 k-points, spin-polarised): 47 s on 16 vCPUs (AMD EPYC).", "r²SCAN single point with density of states (8 atoms, 180 k-points, 1,440-point k-mesh for the density of states, spin-polarised): 22 s on 16 vCPUs (AMD EPYC).", "r²SCAN+SOC single point with density of states (8 atoms, 180 k-points, 1,440-point k-mesh for the density of states): 46 s on 16 vCPUs (AMD EPYC).", "Together these used 1.7 vCPU-hours."]}}